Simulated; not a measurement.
{"formula": "BaH2", "space_group": "Pnma", "property": "electric field gradients and quadrupole couplings", "method": {"name": "r²SCAN", "program": "dft", "known_error": "In our tests on 74 crystals, 83 quadrupole couplings of various elements lay typically 10% from the measured ones, and within 25% four times in five, though small ones can be far off."}, "notes": ["The gradients are for atoms at rest. Vzz is the tensor's principal value of largest size. A coupling is the size of eQVzz/h, for the isotope's tabulated quadrupole moment Q (Stone, IAEA, INDC(NDS)-0833, 2021). A site's number counts its element's sites in the structure's order.", "Our tests had no ²H.", "The remaining notes are on the crystal's structure and ground state.", "The gap in r²SCAN is typically 20 to 30% too narrow, by our tests."], "caution": "Some of these results are doubtful; see the notes after them.", "values": {"sites": {"Ba": {"Vzz_1e21_V_per_m2": 5.4, "asymmetry": 0.83, "Vzz_axis": "at 86° to the line to its nearest atom, an H", "isotope": "137Ba", "quadrupole_coupling_size_MHz": 30.8, "highest_NQR_line_MHz": 17.1}, "H1": {"Vzz_1e21_V_per_m2": 0.061, "asymmetry": 0.58, "isotope": "2H", "quadrupole_coupling_size_MHz": 0.0042, "highest_NQR_line_MHz": 0.0038}, "H2": {"Vzz_1e21_V_per_m2": -0.029, "asymmetry": 0.33, "isotope": "2H", "quadrupole_coupling_size_MHz": 0.002, "highest_NQR_line_MHz": 0.0017}}}, "structure": {"cell": {"a": 6.806, "b": 4.147, "c": 7.867}, "sites": [["Ba", "4c", 0.2394, 0.25, 0.1136], ["H", "4c", 0.3545, 0.25, 0.4292], ["H", "4c", 0.4712, 0.25, 0.8197]], "relaxed_in": "r²SCAN", "starting_structure": "a measured one from the Crystallography Open Database"}, "ground_state": {"method": "r²SCAN", "program": "dft", "energy_above_hull_meV_per_atom": 0, "magnetic_order": "none"}, "notes_on_the_results": {"notes": ["Where the asymmetry is near 1, Vzz's sign and axis say little.", "The remaining notes are on the crystal's structure and ground state.", "Learned potentials relaxed some other structures of this formula and put them higher, and DFT didn't calculate them, so one may still be lower."]}, "run_times": {"this_property": ["r²SCAN single point with electric field gradients (12 atoms, 168 k-points): 7 s on 4 vCPUs (AMD EPYC)."]}}